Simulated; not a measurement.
{"formula": "Ba3Sb2", "space_group": "P-3m1", "property": "spin–orbit splittings at the band edges", "method": {"name": "r²SCAN with spin–orbit coupling", "program": "dft", "known_error": "In our tests on 11 semiconductors with no atom heavier than tellurium, r²SCAN's split-off energies were typically 5% under the measured ones (in Carrier and Wei, arXiv:cond-mat/0403409), while its gaps are usually too narrow, and its spin splittings have had only one test against measurement (Sakano et al., arXiv:1205.3005)."}, "notes": ["The bands, and so the gap, were made self-consistent with spin–orbit coupling, with no atom moved.", "The crystal has an inversion, which with time reversal keeps every level twofold, so no band's spins are split."], "caution": "The crystal's structure or ground state is in some doubt; see the notes after the results.", "structure": {"cell": {"a": 5.888, "c": 7.326}, "sites": [["Ba", "1a", 0, 0, 0], ["Ba", "2d", "1/3", "2/3", 0.3028], ["Sb", "2d", "1/3", "2/3", 0.7877]], "relaxed_in": "r²SCAN+rVV10", "starting_structure": "a calculated one from the Open Quantum Materials Database"}, "values": {"r²SCAN_gap_without_the_coupling_eV": 0.44, "r²SCAN_gap_with_the_coupling_eV": 0.42, "valence_top_at": "Γ", "conduction_bottom_at": "K", "valence_spin_splitting_meV": 0, "valence_spin_splitting_coefficient_α_eV_Å": 0, "conduction_spin_splitting_meV": 0, "conduction_spin_splitting_coefficient_α_eV_Å": 0}, "ground_state": {"method": "r²SCAN+rVV10", "program": "dft", "energy_above_hull_meV_per_atom": 23, "magnetic_order": "none"}, "notes_on_the_results": {"notes": ["Without the coupling, neither edge is a threefold level that lies clear of the other bands, so no split-off energy is given.", "The remaining notes are on the crystal's structure and ground state.", "The crystal lies 23 meV per atom above another structure of this formula, one from our own calculations in space group Pnma.", "In r²SCAN+rVV10, a gap as narrow as this crystal's is often half the real one, or less."]}, "run_times": {"this_property": ["r²SCAN single point, 2 runs (5 atoms): 5 s (4×4×4 k-mesh) and 8 s (240 k-points) on 4 vCPUs (AMD EPYC).", "r²SCAN single point with band energies, 2 runs (5 atoms, 135 k-points): 4 s (bands at 6 k-points) and 11 s (bands at 75 k-points) on 4 vCPUs (AMD EPYC).", "r²SCAN+SOC single point with band energies (5 atoms, 100 k-points, with a search for the band edges over many further k-points): 8 s on 16 vCPUs (AMD EPYC).", "Together these used 4.0 vCPU-minutes."]}}